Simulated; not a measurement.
{"formula": "BaCuO2", "space_group": "R-3m", "property": "band gap", "method": {"name": "HSE06, without phonons or spin–orbit coupling", "program": "dft", "known_error": "In our tests on nine magnetic oxides of copper, HSE06's gap was always wider than the measured one, by 1.4 eV on average."}, "notes": ["The least direct gap is taken within one spin.", "HSE06's band edges were sought on its k-mesh, at points where the ground state's bands lie at or near their edges, and where its own levels pointed to a narrower gap. So a place that symmetry doesn't fix is usually taken from those bands, and is only rough.", "Coordinates of k are in the reciprocal axes of the conventional cell.", "The remaining notes are on the crystal's structure and ground state.", "Without a U, r²SCAN can turn an insulating oxide or halide with moments into a metal.", "r²SCAN can give a metal moments that are too large, or that the real one lacks, and can choose the wrong order."], "caution": "The crystal's structure or ground state is in some doubt; see the notes after the results.", "structure": {"cell": {"a": 4.17, "c": 17.509}, "sites": [["Ba", "3a", 0, 0, 0], ["Cu", "3b", 0, 0, 0.5], ["O", "6c", 0, 0, 0.4018]], "relaxed_in": "r²SCAN", "starting_structure": "a calculated one from the Alexandria database"}, "values": {"band_gap_eV": 1.6, "gap_type": "indirect", "valence_top_at": "zone-boundary point k = (0.5, 0, 0.5)", "conduction_bottom_at": "Γ", "least_direct_gap_eV": 2.12, "least_direct_gap_at": "near k = (0.3, 0.39, 0.5)", "sizes_of_the_largest_moments_within_atomic_spheres_μB": {"Cu": 0.54, "O": 0.21}}, "ground_state": {"method": "r²SCAN", "program": "dft", "energy_above_hull_meV_per_atom": 182, "band_gap_eV": 0.0, "magnetic_order": "ferromagnetic", "kind_of_order_is_decided_in_this_method": false}, "notes_on_the_results": {"notes": ["Both edges belong to the minority spin.", "The structure was relaxed as a metal's, since r²SCAN leaves it no gap.", "The remaining notes are on the crystal's structure and ground state.", "The crystal lies 182 meV per atom above another structure of this formula, one from the Materials Project in space group Cmcm.", "The magnetic order is undecided, since the lowest states are too close to rank with confidence.", "A distortion to a lower symmetry strains the crystal by up to 1.8% and shifts atoms by up to 0.03 Å, which is averaged out in the structure that is given."]}, "run_times": {"this_property": ["HSE06 single point with band energies, 3 runs (4 atoms, 192 k-points, spin-polarised): from 23 s (bands at 7 k-points) to 28 s (bands at 15 k-points) on 16 vCPUs (AMD EPYC), summing to 75 s."]}}